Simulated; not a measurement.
{"material": "amorphous B₂₇N₂₇H₂₄Si₂₂ at 2.616 g/cm³", "nominal_atomic_percent": {"B": 27.0, "H": 24.0, "N": 27.0, "Si": 22.0}, "how_its_cells_were_made": "Learned potentials (NEPs) cooled 6 melts of about 120 atoms (starting temperature 3400 to 3700 K) at 7.5 to 32 K/ps, at the stated density. Of several coolings of each, the amorphous one of lowest energy was annealed by the learned potential PET-MAD. The amorphous ones were 4 from NEP89 and 1 from the NEP fitted to PBEsol. VASP, in r²SCAN+rVV10 without spin, then relaxed each glass's atoms at 0 K. Springs hindered gas molecules from forming while it was hot, and where there is Si they also hinder any O from bonding to C or H. The density is an input. So fast a quench leaves far more dangling bonds than a real film has, and the composition may really crystallise or unmix.", "remarks": ["Some of these results are doubtful; see the notes after them."], "cell": "Number 1 of 5. One cell's values scatter about the glass's.", "atoms_in_the_cell": {"B": 33, "H": 30, "N": 33, "Si": 27}, "structure": {"method": "A learned potential's quench, last relaxed in r²SCAN+rVV10 by our DFT code.", "cubic_cell_side_angstrom": 10.067, "positions_angstrom": {"B": [[10.0, 6.22, 1.47], [0.77, 3.94, 0.35], [1.32, 0.2, 2.76], [4.18, 9.58, 5.02], [9.68, 6.98, 6.49], [4.76, 5.09, 1.88], [7.32, 4.48, 1.15], [1.04, 7.63, 5.63], [7.14, 3.79, 9.69], [3.77, 6.75, 5.32], [4.72, 4.44, 3.53], [5.48, 6.28, 0.7], [5.82, 9.87, 5.97], [4.36, 8.02, 4.31], [4.57, 3.58, 0.75], [6.28, 3.03, 0.92], [4.42, 4.33, 8.97], [5.42, 7.57, 9.51], [3.36, 5.17, 2.8], [6.47, 5.74, 1.9], [1.18, 2.54, 4.75], [2.6, 1.93, 6.82], [2.4, 6.41, 7.25], [6.76, 8.67, 9.62], [5.59, 3.1, 9.42], [8.7, 7.44, 8.65], [8.19, 2.66, 9.15], [5.69, 8.84, 4.67], [4.1, 5.23, 0.3], [6.1, 4.05, 2.27], [6.2, 4.09, 6.7], [5.26, 5.85, 9.18], [6.09, 4.48, 8.46]], "H": [[5.12, 7.53, 0.77], [4.48, 3.29, 3.6], [4.6, 7.79, 3.02], [4.67, 2.34, 4.92], [7.66, 5.86, 5.54], [2.98, 5.62, 0.42], [3.29, 3.98, 5.7], [6.5, 3.6, 3.32], [7.79, 2.7, 4.4], [6.33, 7.35, 7.22], [0.1, 6.64, 2.78], [1.74, 0.31, 3.86], [6.58, 9.59, 0.32], [7.41, 6.1, 9.5], [5.71, 8.61, 1.87], [4.78, 0.24, 1.71], [8.82, 6.37, 1.54], [1.93, 5.33, 6.98], [3.72, 2.91, 1.22], [2.49, 0.43, 2.17], [5.59, 2.03, 8.91], [5.51, 0.21, 8.9], [8.99, 10.03, 1.58], [3.51, 4.05, 8.25], [3.63, 1.78, 3.05], [0.48, 8.22, 7.94], [7.25, 3.89, 6.11], [1.28, 4.14, 8.45], [5.68, 9.51, 7.1], [4.75, 6.62, 6.17]], "N": [[8.11, 8.68, 9.08], [2.49, 6.83, 8.57], [7.08, 0.62, 2.78], [0.59, 9.96, 9.7], [4.01, 1.74, 7.17], [8.26, 1.35, 9.77], [3.21, 1.1, 9.83], [1.24, 5.21, 4.42], [1.09, 9.12, 6.03], [2.81, 8.58, 0.69], [10.04, 7.33, 8.03], [6.54, 1.07, 5.76], [9.27, 0.63, 7.29], [2.29, 1.9, 5.39], [9.14, 5.52, 6.46], [8.02, 8.07, 3.03], [9.05, 0.26, 4.46], [0.6, 7.09, 0.52], [8.89, 3.18, 8.0], [8.73, 5.0, 3.72], [0.34, 4.74, 1.58], [1.27, 2.84, 3.31], [8.64, 8.14, 6.13], [0.08, 3.01, 5.56], [8.19, 6.16, 8.86], [3.32, 9.29, 7.97], [8.93, 2.36, 2.22], [1.0, 2.54, 0.53], [0.69, 8.92, 2.51], [1.51, 2.02, 7.8], [6.9, 6.36, 5.0], [2.63, 7.3, 6.15], [0.88, 4.67, 9.22]], "Si": [[8.8, 4.07, 2.25], [3.18, 7.04, 3.1], [6.95, 7.89, 5.99], [3.59, 1.25, 4.43], [3.55, 8.05, 9.16], [1.58, 1.39, 9.44], [9.04, 0.09, 8.96], [7.62, 6.38, 3.34], [1.06, 7.5, 3.61], [2.99, 5.06, 4.75], [3.5, 0.04, 1.04], [7.6, 1.26, 4.38], [0.99, 6.35, 9.13], [9.95, 2.23, 7.1], [6.53, 9.06, 2.98], [1.58, 4.44, 2.85], [9.52, 9.62, 5.98], [9.77, 4.68, 5.1], [4.18, 0.63, 8.46], [0.5, 1.89, 2.11], [1.08, 8.69, 0.74], [5.48, 5.3, 5.31], [5.45, 2.31, 6.32], [8.18, 4.77, 7.81], [7.56, 1.62, 1.36], [9.04, 9.43, 2.93], [2.79, 9.06, 6.37]]}}, "density": {"method": "It's an input.", "g_per_cm3": 2.62}, "pressure": {"method": "The static pressure at that density, in r²SCAN+rVV10 by our DFT code.", "known_error": "It was within 1.5 GPa of VASP's in 19 films. It depends on the quench, and isn't a prediction of a deposited film's stress.", "gpa": 8.2}, "thermal_conductivity": {"method": "Calculated by the harmonic theory of Allen and Feldman, in r²SCAN+rVV10 without spin, by our plane-wave PAW DFT code. That relaxed the cell's atoms again at its volume, to 0.003 eV/Å, and found its force constants by perturbation theory, at 500 eV and the k-point (¼, ¼, ¼). They were interpolated to 4×4×4 wavevectors, with the long-ranged forces of the Born charges. A mode's diffusivity sums its couplings to the others by the heat flux, and we gave that sum's delta function a Gaussian's standard deviation of 1.9 meV, which is four spacings of the lower half of the modes. The modes have Bose–Einstein statistics, and the structure is frozen at every temperature. Anharmonicity, the long free paths of sound waves, any electrons' heat and a film's interfaces are left out.", "known_error": "It failed its check, and can read far too low. For 17 films of silicon nitride, silicon and carbon at room temperature, it gave a median 0.7 of the measured value, and 0.4 to 1.0 for eight in ten. It told them apart no better than one constant does. Hydrogenated silicon came out at a third of the measured value, and a bulk diamond-like carbon at under a tenth. Three carbon films read 0.8 to 1.5 at room temperature, and 0.4 to 0.9 at 100 K.", "cautions": ["Some of these results are doubtful; see the notes after them."], "at_300_k_w_per_m_k": 1.06, "along_x_y_and_z_at_300_k_w_per_m_k": [0.985, 1.14, 1.05], "by_temperature_w_per_m_k": {"100 K": 0.404, "150 K": 0.637, "200 K": 0.817, "250 K": 0.953, "300 K": 1.06, "400 K": 1.2, "500 K": 1.28, "600 K": 1.34}, "notes_on_the_results": {"cautions": ["In this cell, halving or doubling the Gaussian changes the value at 100 K by 14%."]}}, "dielectric_response": {"method": "Perturbation theory in r²SCAN+rVV10 by our DFT code, on a shifted 2×2×2 mesh, with the ions' part from the harmonic modes at Γ. One soft mode can dominate that part in a cell.", "known_error": "These weren't checked against measurements, and defect levels in a quenched cell's gap can inflate them. In 16 cells the electronic constant was a median 7% above that of a method in VASP, and the static one 11%.", "electronic_dielectric_constant": 6.49, "static_dielectric_constant": 12.0, "mean_born_charges_e": {"B": 0.35, "H": -0.31, "N": -2.62, "Si": 3.11}}, "notes_on_the_results": {"remarks": ["1 of the 6 melts ended with crystallites or stacked layers, and is left out."]}, "run_times": ["r²SCAN+rVV10 relaxation, perturbation theory with a field and Allen–Feldman sums in our DFT code (123 atoms): 831 s on 16 vCPUs (AMD EPYC)."]}